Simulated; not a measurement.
{"formula": "LiEu4B3N6", "space_group": "Im-3m", "property": "orbital make-up of the electronic states", "method": {"name": "r²SCAN, with Löwdin's projections of the states", "program": "our DFT code", "known_error": "In our tests on 61 crystals, our DFT code and VASP agreed within 0.05 eV on a centre and 1 point on a share nine times in ten, but another choice of orbitals often changes a share by 10 to 60% of itself, and typically moves a centre by 0.1 eV, or by 0.3 for an early metal's d and 0.7 for a metal's p."}, "notes": ["Our DFT code projects the states on free atoms' orbitals, made orthogonal by Löwdin's method, and our own script averages over energy, so counts and shares are approximate.", "A shell's centre is the mean energy of the middle 80% of its filled states, over all its element's atoms, and its marks are the means around their 10% and 90% points. Its count includes its share of the bonds, so a formally empty shell has one too.", "What a shell has below the lowest energy that is counted, as in the 2s bands of N, O and F, is left out, so its count can be short.", "Energies are from the Fermi level, and states are counted down to −12 eV. A shell may have gaps between its marks, so its centre is a mean and needn't be a level. Weight in a distant band can pull a mark far out, and the centre too.", "Densities of states are of both spins, and are converged to about 5%, except beside narrow peaks and in dips. Those at the Fermi level are averaged over about 0.1 eV, so beside a steep edge they take in its tail.", "The rest of the states lies in shells that aren't named, such as most elements' outer s, or in no orbital, as between the atoms. Most metals' empty p shells aren't projected on, so their neighbours' counts and shares take in part of that weight.", "The d shell of Eu is wide enough to take in part of the neighbours' states, so its weight in the filled states and at the Fermi level can be too high.", "These states are calculated without spin–orbit coupling, which would split Eu 4f.", "The remaining notes are on the crystal's structure and ground state.", "r²SCAN can make the volume of a compound of divalent Eu 5% too small.", "r²SCAN can choose the wrong magnetic order in a metal."], "caution": "Some of these results are doubtful; see the notes after them.", "values": {"filled_shells": {"Eu 5d": {"electrons_per_atom": 1.0, "centre_eV": -4.97, "lower_mark_eV": -7.1, "upper_mark_eV": -1.5}, "Eu 4f": {"electrons_per_atom": 6.9, "centre_eV": -0.39, "lower_mark_eV": -0.5, "upper_mark_eV": -0.2}, "B 2p": {"electrons_per_atom": 1.5, "centre_eV": -5.85, "lower_mark_eV": -6.6, "upper_mark_eV": -4.8}, "N 2p": {"electrons_per_atom": 4.1, "centre_eV": -5.06, "lower_mark_eV": -6.9, "upper_mark_eV": -3.3}}, "states_at_the_fermi_level_per_eV_per_atom": 0.1, "mean_states_per_eV_per_atom_in_ranges_from_the_fermi_level": {"−1.5 to 0 eV": 1.33, "−0.3 to 0 eV": 1.32, "0 to 0.3 eV": 0.053, "0 to 1.5 eV": 0.27}, "shares_at_the_fermi_level_percent": {"Eu 4f": 84, "Eu 5d": 6, "N 2p": 5, "B 2p": 1, "the rest": 4}, "states_at_the_fermi_level_per_eV_per_atom_of_its_element": {"Eu 5d": 0.023, "Eu 4f": 0.3, "B 2p": 0.004, "N 2p": 0.012}}, "structure": {"cell": {"a": 7.323}, "sites": [["Li", "2a", 0, 0, 0], ["Eu", "8c", 0.25, 0.25, 0.25], ["B", "6b", 0, 0.5, 0.5], ["N", "12e", 0.3163, 0, 0]], "relaxed_in": "r²SCAN", "starting_structure": "a measured one from the Crystallography Open Database"}, "ground_state": {"method": "r²SCAN", "program": "our DFT code", "energy_above_hull_meV_per_atom": 0, "magnetic_order": "ferromagnetic"}, "notes_on_the_results": {"notes": ["Averaged over about 0.1 eV, the curve that gives the ranges' means has 0.192 at its own Fermi level, so the figures at the Fermi level depend much on how the states are smeared and sampled.", "Within 1.5 eV of the Fermi level the density of states, per eV and atom and averaged over about 0.1 eV, is highest (6.41) at −0.40 eV. It stays above half of that from −0.53 to −0.28 eV. Unaveraged, it is under 0.002, as in a gap or a very light band, from about −2.72 to −0.67 eV.", "The remaining notes are on the crystal's structure and ground state.", "r²SCAN puts europium's filled 4f states too high, which often closes a gap, and then makes its magnetic order unreliable. In that functional the crystal's electrons nearly fill whole bands, so the real one may well be a semiconductor."]}, "run_times": {"this_property": ["Our DFT code, r²SCAN single point with density of states (14 atoms, 7×7×7 k-mesh, 13×13×13 k-mesh for the density of states, spin-polarised): 26 s on 16 vCPUs (AMD EPYC)."]}}